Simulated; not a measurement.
{"formula": "InGaSe2", "space_group": "I4/mcm", "property": "electric field gradients and quadrupole couplings", "method": {"name": "r²SCAN+rVV10", "program": "dft", "known_error": "In our tests on 74 crystals, 83 quadrupole couplings of various elements lay typically 10% from the measured ones, and within 25% four times in five, though small ones can be far off."}, "notes": ["The gradients are for atoms at rest. Vzz is the tensor's principal value of largest size. A coupling is the size of eQVzz/h, for the isotope's tabulated quadrupole moment Q (Stone, IAEA, INDC(NDS)-0833, 2021).", "Spin–orbit coupling is left out, which can move the gradients at and beside In. In our tests it moved some heavy elements' by next to nothing, and Bi's in Bi₂Se₃ by over half."], "caution": "Some of these results are doubtful; see the notes after them.", "values": {"sites": {"In": {"Vzz_1e21_V_per_m2": -22.3, "asymmetry": 0.0, "isotope": "115In", "quadrupole_coupling_size_MHz": 417, "highest_NQR_line_MHz": 69.5}, "Ga": {"Vzz_1e21_V_per_m2": -0.27, "asymmetry": 0.0, "Vzz_axis": "along c", "isotope": "69Ga", "quadrupole_coupling_size_MHz": 1.11, "highest_NQR_line_MHz": 0.556}, "Se": {"Vzz_1e21_V_per_m2": -12.0, "asymmetry": 0.04}}}, "structure": {"cell": {"a": 8.15, "c": 6.045}, "sites": [["In", "4c", 0, 0, 0], ["Ga", "4b", 0, 0.5, 0.25], ["Se", "8h", 0.1629, 0.6629, 0]], "relaxed_in": "r²SCAN+rVV10", "starting_structure": "a calculated one from the Materials Project"}, "ground_state": {"method": "r²SCAN+rVV10", "program": "dft", "energy_above_hull_meV_per_atom": 38, "magnetic_order": "none"}, "notes_on_the_results": {"notes": ["By Löwdin's projections, Ga's p orbital along the axis of Vzz holds 0.55 electrons, and the two across it 0.59 each on average. These counts move charge from anions to cations, so they compare only between sites with like neighbours, and to about 0.03 electron. In our tests an imbalance of under 0.2 electron followed the gradient poorly.", "At In and Se, a coarser mesh of k-points may change the gradient by up to a quarter, or by 0.04 × 10²¹ V/m² where it is small.", "The remaining notes are on the crystal's structure and ground state.", "The crystal's relaxation began in space group P4/ncc with 16 atoms in the primitive cell, and ended within 0.03 Å of the higher symmetry of space group I4/mcm.", "Learned potentials relaxed some other structures of this formula and put them higher, and DFT didn't calculate them, so one may still be lower."]}, "run_times": {"this_property": ["r²SCAN+rVV10 single point with electric field gradients, 2 runs (8 atoms): 17 s (11×11×11 k-mesh) and 21 s (2,048 k-points) on 16 vCPUs (Intel Xeon).", "r²SCAN+rVV10 single point (8 atoms, 8×8×8 k-mesh): 42 s on 4 vCPUs (Intel Xeon).", "Together these used 13 vCPU-minutes."]}}